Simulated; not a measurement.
{"formula": "B6O", "space_group": "R-3m", "property": "point defect", "of": {"defect": "C on O's site"}, "method": {"name": "DD-RSH-CAM supercell at one k-point, with the atoms held where r²SCAN left them after a search in PBEsol, and corrected for its size", "program": "VASP 6.6.1, with our DFT code for the band gap and the permittivities, and pydefect 0.10.1 for the correction", "known_error": "Four deep acceptors' levels were 0.4 to 1.2 eV deeper than measured."}, "notes": ["Charges from 0 to −2 were calculated, in a supercell of 112 atoms whose images lie 10.3 Å apart. There, at one mean-value k-point, away from Γ, VASP relaxed eight defect structures with PBEsol, and then, with r²SCAN, the best at each charge that the defect held. A relaxation stops, often at its first step in the second functional, once it is predicted to gain under 4 meV more in the first or 8 meV in the second, and that gain is counted. One that runs out of steps may have up to 50 meV left. The size correction (after Kumagai and Oba) uses a static permittivity of 6.2 to 6.3 by axis.", "Only the nearest neighbours are listed, so longer bonds may be left out.", "In our tests on nine oxides of Zn, Cd or main-group metals, DD-RSH-CAM's gap was always wider than the measured one, by 0.7 eV on average. So this gap may be too wide, and levels may lie nearer one edge or both than is given.", "The remaining notes are on the crystal's structure and ground state.", "The gap in r²SCAN is typically 20 to 30% too narrow, by our tests."], "structure": {"cell": {"a": 5.372, "c": 12.28}, "sites": [["B", "18h", 0.1105, 0.8895, 0.3875], ["B", "18h", 0.1581, 0.8419, 0.1404], ["O", "6c", 0, 0, 0.1218]], "relaxed_in": "r²SCAN", "starting_structure": "a measured one from the Crystallography Open Database"}, "values": {"host_band_gap_eV": 3.14, "stable_charges": [0, -1], "further_charges_may_be_stable": true, "transition_levels": [{"charges": "0/-1", "above_valence_band_eV": 2.39, "below_conduction_band_eV": 0.75}]}, "ground_state": {"method": "r²SCAN", "program": "our DFT code", "energy_above_hull_meV_per_atom": 0, "magnetic_order": "none"}, "notes_on_the_results": {"notes": ["VASP then ran DD-RSH-CAM on two of the defect's structures and on the perfect cell, with the atoms held. Those are the states that were stable in r²SCAN or might become so, and the hybrid hasn't tested any other charge. The valence-band top is the perfect cell's highest level, moved by r²SCAN's step from its k-point to the true top, and the gap of 3.1 eV is DD-RSH-CAM's by our DFT code. DD-RSH-CAM's share of exact exchange falls from 100% at short range to 18% at long range, which is the inverse of the crystal's electronic permittivity, and is half way between at 0.3 Å.", "As the Fermi level rises through the gap, the defect's charge goes from 0 to −1. (0/−1) lies 2.39 eV above the valence-band top and 0.75 eV below the conduction-band bottom. No positive state was found to be stable in the gap.", "Counting from the valence-band top, the study from r²SCAN's energies, in HSE06's gap of 2.8 eV, has (0/−1) at 2.12 eV. That puts (0/−1) 0.68 eV below HSE06's conduction-band bottom.", "At a charge of −1, with one unpaired electron and 57% of the atoms' spin on one C, it has 3 B at 1.51 Å, where O had 3 B at 1.49 Å. At a charge of 0, it has 3 B at 1.51 Å, where O had 3 B at 1.49 Å.", "No run was made at a positive charge, since the search stops where PBEsol shows no level of the defect's own for more holes, so such a state isn't ruled out."]}, "run_times": {"this_property": ["Our DFT code, r²SCAN DFPT permittivity and Born charges with their ground state (14 atoms, 175 k-points, further k-points of its own for the field's response): 17 s on 4 vCPUs (Intel Xeon 6975P-C).", "Our DFT code, RPA@r²SCAN dielectric matrix at one q-point with its ground state (14 atoms, 9 k-points, 918 empty bands, 150 eV screening cutoff): 4 s on 16 vCPUs (AMD EPYC).", "Our DFT code, DD-RSH-CAM single point (14 atoms, 108 k-points): 14 s on 16 vCPUs (AMD EPYC).", "Our DFT code, DD-RSH-CAM's screened stand-in single point with band energies (14 atoms, 108 k-points, bands at 2 k-points): 27 s on 16 vCPUs (AMD EPYC).", "Our DFT code, r²SCAN single point (14 atoms, 108 k-points): 3 s on 4 vCPUs (AMD EPYC 9R45).", "Our DFT code, HSE06 single point with band energies (14 atoms, 108 k-points, bands at 2 k-points): 18 s on 16 vCPUs (AMD EPYC).", "Our DFT code, r²SCAN single point with band energies (14 atoms, 6×6×6 k-mesh, bands at 4 k-points): 3 s on 4 vCPUs (AMD EPYC 9R45).", "Our DFT code, r²SCAN DFPT Γ-point phonons, permittivity and Born charges with their ground state (14 atoms, 175 k-points, further k-points of its own for the field's response): 12 s on 16 vCPUs (AMD EPYC).", "pydefect, finite-size charge corrections, 8 runs: 2 to 5 s each on 4 vCPUs (AMD EPYC), summing to 21 s.", "Its runs, timed or not, include those on the perfect crystal, and the semilocal search for the defect's structures."]}}